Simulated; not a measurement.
{"formula": "SnSeS", "space_group": "P3m1", "property": "point defect", "of": {"defect": "S on Sn's site"}, "method": {"name": "r²SCAN+rVV10 supercell at one k-point, searched from several starting structures in PBEsol, corrected for its size, and set against HSE06's band edges", "program": "VASP 6.6.1, with our DFT code for the band edges and the permittivity, and pydefect 0.10.1 for the correction"}, "notes": ["Charges from +2 to 0 were calculated, in a supercell of 54 atoms whose images lie 11.2 Å apart. There, at one mean-value k-point, away from Γ, VASP relaxed ten defect structures with PBEsol, and then, with r²SCAN+rVV10, the best at each charge that the defect held. A relaxation stops, often at its first step in the second functional, once it is predicted to gain under 4 meV more in the first or 8 meV in the second, and that gain is counted. One that runs out of steps may have up to 50 meV left. The size correction (after Kumagai and Oba) uses a static permittivity of 6.7 to 19.0 by axis.", "Only the nearest neighbours are listed, so longer bonds may be left out.", "The remaining notes are on the crystal's structure and ground state.", "The gap in r²SCAN+rVV10 is typically 20 to 30% too narrow, by our tests.", "With spin–orbit coupling a gap in r²SCAN+rVV10 is usually too narrow, so it needn't be nearer the real one than the gap without."], "caution": "Some of these results are doubtful; see the notes after them.", "structure": {"cell": {"a": 3.744, "c": 6.097}, "sites": [["Sn", "1a", 0, 0, 0], ["Se", "1b", "1/3", "2/3", 0.2611], ["S", "1c", "2/3", "1/3", 0.7624]], "relaxed_in": "r²SCAN+rVV10", "starting_structure": "a calculated one from the Materials Project"}, "values": {"host_band_gap_eV": 1.62, "stable_charges": [0], "further_charges_may_be_stable": true, "transition_levels": [], "formation_energy_with_fermi_level_at_valence_band_top_eV": {"0": 1.52}, "formation_energy_with_fermi_level_in_mid_gap_eV": 1.52, "growth_for_these_energies": {"favours_the_defect": "most", "chemical_potentials_from_elements_at_0_K_eV": {"S": -0.12, "Sn": -1.33}, "in_equilibrium_with": ["the phases into which the crystal would decompose, in its place", "elemental Se", "solid SnS₂ from the Materials Project", "solid SnSe₂ from the Materials Project"]}, "opposite_growth": {"chemical_potentials_from_elements_at_0_K_eV": {"S": -0.49, "Sn": -0.58}, "in_equilibrium_with": ["the phases into which the crystal would decompose, in its place", "solid SnS₂ from the Materials Project", "solid SnSe₂ from the Materials Project", "solid SnSe from the Materials Project"], "adds_to_formation_energy_eV": 1.12}}, "ground_state": {"method": "r²SCAN+rVV10", "program": "our DFT code", "energy_above_hull_meV_per_atom": 14, "magnetic_order": "none"}, "notes_on_the_results": {"notes": ["Aligned by the mean electrostatic potential, HSE06's valence-band top lies 0.24 eV below r²SCAN+rVV10's, and its conduction-band bottom 0.18 eV above r²SCAN+rVV10's, whose gap is 1.20 eV with the supercell's settings. These values leave out spin–orbit coupling, which narrows the ground state's gap by 0.12 eV. Unless it is said below, a deep level stays put while those edges move, so its depth changes by that edge's shift.", "The defect is neutral at every Fermi level, with no level in the gap.", "At a charge of 0, it has 3 Se at 2.43 to 2.46 Å and 3 S at 2.68 to 2.71 Å, where Sn had 3 S at 2.60 Å and 3 Se at 2.68 Å.", "These energies put the crystal 14 meV per atom above its competing phases of other formulas, which is within the functional's error, so it is taken as level with them, which narrows the chemical potentials' range or fixes them.", "No run was made at a negative charge, since the search stops where PBEsol shows no level of the defect's own for more electrons, so such a state isn't ruled out.", "The remaining notes are on the crystal's structure and ground state.", "Another structure of this formula, one from OQMD in space group Pmn2_1, lies 9 meV per atom below the crystal."], "on_the_method": {"known_error": "This sort of defect wasn't checked systematically, but donors' levels deeper than 0.1 eV were 0.4 eV from measured ones on average, and anion vacancies' 0.6 eV; formation energies were 0.5 eV off for Schottky and Frenkel pairs, nearly all in halides, and a like calculation of neutral oxygen vacancies was 0.8 eV off."}}, "run_times": {"this_property": ["Our DFT code, r²SCAN single point, 2 runs (3 atoms): 6 s (144 k-points) and 11 s (600 k-points) on 4 vCPUs (AMD EPYC).", "Our DFT code, r²SCAN single point with band energies, 3 runs (3 atoms, 144 k-points): from 6 s (bands at 35 k-points) to 8 s (bands at 127 k-points) on 4 vCPUs (AMD EPYC), summing to 20 s.", "Our DFT code, HSE06 single point with band energies (3 atoms, 243 k-points, bands at 5 k-points): 41 s on 16 vCPUs (Intel Xeon).", "Our DFT code, r²SCAN single point with band energies (3 atoms, 288 k-points, bands at 4 k-points): 4 s on 4 vCPUs (Intel Xeon).", "Our DFT code, r²SCAN DFPT Γ-point phonons, permittivity and Born charges with their ground state (3 atoms, 243 k-points, further k-points of its own for the field's response): 44 s on 4 vCPUs (Intel Xeon).", "pydefect, finite-size charge corrections, 5 runs: 2 to 3 s each on 4 vCPUs (AMD EPYC), summing to 13 s.", "Its runs, timed or not, include those on the perfect crystal, and any on an element, but not those behind its hull of competing phases."]}}